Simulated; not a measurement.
{"material": "amorphous Si₅₃Zr₂₁La₁₄P₁₂ oxide", "family": "silicate glasses and oxynitrides", "design": {"base": "Si", "second": "Zr", "second_percent": 21, "third": "P", "third_percent": 12, "fourth": "La", "fourth_percent": 14, "nitrogen": 0}, "nominal_atomic_percent": {"La": 4.68, "O": 66.56, "P": 4.01, "Si": 17.73, "Zr": 7.02}, "method": "One cell of this glass, which learned potentials quenched from the melt and DFT then relaxed. One cell's values scatter about the glass's. Springs kept the hot anions from pairing. So fast a quench leaves more disorder than a real glass has, and the composition may really crystallise or unmix. VASP then calculated the cells in r²SCAN+rVV10 at one k-point, without spin. A learned potential proposes how the ions follow a strain or a field, and directions in which it slides are pinned. That can leave one cell's modulus a fifth too high. The moduli are Voigt's averages, an upper bound. Neighbours are counted within 1.32 times the cation's usual distance to its three nearest anions, and their means are over the cations. The mean bond length averages each kind of bond's median. The formation energy is from the elements' crystals and molecules, with no correction. The electrons' responses are plain r²SCAN's. The spectrum is of independent electrons on a finer mesh, with the empty bands raised by HSE06's shift. Tauc's line is fitted where α is 30,000 to 200,000 per cm, and no gap is given where it ends well below the cells' lowest transitions. The index is at 633 nm, from ε∞ in a finite field, with that spectrum's dispersion.", "check_against_measurements": {"summary": "Against measurements on dense films and bulk glasses of oxides and oxynitrides, this method's mean error, and its root-mean-square error in a change, were: density 1% low and 5% (45 cases); Young's modulus 18% low and 21% (29 cases); index 1% high and 3% (34 cases); dielectric constant κ 3% low and 37% (76 cases); Tauc gap 13% low and 23% (31 cases, and 1 with no value). Over amorphous materials of all sorts, they were 1% high and 2% for 50 bond lengths, and 1% high and 13% for 53 coordination numbers. No formation energy or thermal conductivity was compared.", "properties": {"density": {"bar": "met", "least_change_taken_as_resolved": "12%"}, "Young's modulus": {"bar": "missed, with an error in a change of 21% (23% among films), against a bar of 11% and 64% for predicting no change", "least_change_taken_as_resolved": "26%"}, "refractive index": {"bar": "missed, with an error in a change of 4.1% among films, against a bar of 3.5% and 19% for predicting no change", "least_change_taken_as_resolved": "7%"}, "dielectric constant κ": {"bar": "missed, with an error in a change of 37% (45% among films), against a bar of 15% and 90% for predicting no change", "least_change_taken_as_resolved": "57%"}, "Tauc gap": {"bar": "missed, with an error in a change of 23%, against a bar of 9% and 39% for predicting no change", "least_change_taken_as_resolved": "26%"}, "mean bond length": {"bar": "missed, with an error in a change of 2.7% among films, against a bar of 2% and 22% for predicting no change", "least_change_taken_as_resolved": "4%"}, "mean coordination number": {"bar": "missed, with an error in a change of 13% (15% among films), against a bar of 10% and 69% for predicting no change", "least_change_taken_as_resolved": "17%"}}}, "atoms_in_the_cell": {"La": 4, "O": 66, "P": 4, "Si": 18, "Zr": 7}, "density_g_per_cm3": 3.453, "youngs_modulus_gpa": 69.602, "mean_coordination": 4.788, "mean_bond_length_angstrom": 1.929, "formation_energy_ev_per_atom": -3.132, "static_dielectric_constant": 8.319, "refractive_index": 1.689, "tauc_gap_ev": 6.057, "bulk_modulus_gpa": 50.108, "shear_modulus_gpa": 27.435, "electronic_dielectric_constant": 2.803, "hse06_gap_between_levels_at_gamma_ev": 5.464, "failures": [], "structure_from_the_learned_potential": {"cubic_cell_side_angstrom": 11.164, "positions_angstrom": {"La": [[9.78, 10.187, 2.638], [6.601, 5.823, 8.306], [2.818, 5.232, 8.998], [0.635, 6.77, 4.028]], "O": [[0.898, 9.039, 3.501], [10.521, 8.895, 8.753], [3.076, 6.069, 2.473], [6.911, 1.809, 5.237], [5.588, 7.946, 7.022], [6.339, 8.845, 0.236], [4.486, 9.558, 8.669], [4.172, 1.755, 4.98], [6.403, 0.077, 10.335], [1.829, 1.338, 1.359], [3.189, 6.699, 5.017], [7.112, 6.532, 10.682], [3.522, 0.818, 8.664], [3.507, 10.668, 6.184], [1.182, 1.084, 7.884], [9.992, 5.43, 5.476], [9.309, 5.753, 8.142], [11.151, 6.594, 1.927], [3.956, 2.405, 10.946], [8.881, 3.384, 4.329], [7.932, 10.548, 4.411], [6.265, 3.008, 0.686], [9.232, 9.611, 6.565], [2.745, 3.495, 1.975], [5.831, 3.535, 3.148], [0.775, 9.796, 6.723], [0.184, 4.047, 3.788], [10.709, 3.015, 6.294], [8.04, 7.093, 6.441], [7.037, 3.987, 6.522], [5.484, 4.126, 9.436], [3.566, 8.735, 3.113], [2.766, 11.044, 3.629], [1.698, 5.294, 0.325], [9.179, 7.946, 3.808], [7.942, 7.593, 1.696], [5.34, 5.652, 4.743], [10.058, 0.343, 9.241], [5.425, 10.839, 4.353], [2.0, 9.789, 1.287], [8.132, 10.546, 1.209], [10.795, 9.816, 0.055], [10.724, 7.509, 6.505], [7.811, 5.82, 3.455], [10.64, 1.025, 3.065], [2.987, 8.093, 7.537], [5.868, 1.944, 7.7], [8.402, 9.546, 9.992], [8.488, 1.844, 7.412], [2.056, 3.133, 9.418], [10.228, 3.552, 9.207], [6.638, 10.448, 7.166], [1.7, 2.095, 4.832], [0.732, 5.547, 8.385], [1.195, 7.713, 10.988], [2.967, 2.905, 7.096], [4.483, 1.511, 2.055], [10.462, 5.834, 10.585], [6.956, 1.237, 2.741], [5.587, 6.896, 1.545], [1.859, 9.932, 9.77], [4.66, 7.058, 9.119], [6.65, 7.991, 3.894], [3.256, 4.244, 4.966], [4.263, 5.381, 6.992], [4.235, 4.875, 0.339]], "P": [[4.433, 8.139, 8.042], [6.711, 7.405, 0.647], [7.911, 7.319, 3.279], [3.997, 5.499, 5.524]], "Si": [[10.269, 3.845, 5.011], [3.918, 0.147, 4.788], [2.949, 4.977, 1.321], [10.617, 9.032, 7.138], [5.093, 3.595, 10.871], [9.503, 6.441, 6.661], [7.115, 2.344, 6.802], [2.995, 2.709, 5.512], [7.342, 10.157, 11.061], [9.94, 10.018, 9.785], [3.223, 2.065, 1.184], [0.448, 6.397, 0.419], [2.433, 2.01, 8.375], [10.54, 5.129, 9.107], [1.228, 9.339, 11.095], [2.254, 9.677, 2.887], [5.909, 2.298, 2.12], [6.819, 0.527, 4.199]], "Zr": [[4.595, 7.16, 3.306], [10.37, 1.963, 8.048], [0.924, 2.207, 3.041], [5.532, 0.204, 8.556], [7.105, 4.167, 4.469], [7.412, 9.158, 5.984], [2.365, 10.243, 7.842]]}}, "structure_relaxed_by_dft": {"cubic_cell_side_angstrom": 11.146, "positions_angstrom": {"La": [[9.785, 10.185, 2.666], [6.591, 5.823, 8.289], [2.816, 5.194, 8.973], [0.632, 6.738, 4.03]], "O": [[0.912, 9.021, 3.489], [10.508, 8.893, 8.753], [3.094, 6.051, 2.459], [6.898, 1.802, 5.236], [5.559, 7.941, 7.014], [6.333, 8.828, 0.248], [4.477, 9.539, 8.684], [4.168, 1.737, 5.012], [6.378, 0.094, 10.359], [1.822, 1.318, 1.339], [3.2, 6.683, 5.016], [7.114, 6.535, 10.635], [3.495, 0.813, 8.618], [3.52, 10.606, 6.177], [1.161, 1.062, 7.837], [9.944, 5.413, 5.475], [9.274, 5.762, 8.133], [11.145, 6.581, 1.925], [3.962, 2.383, 10.895], [8.876, 3.355, 4.311], [7.937, 10.529, 4.419], [6.268, 2.997, 0.674], [9.169, 9.587, 6.593], [2.744, 3.483, 1.935], [5.812, 3.542, 3.138], [0.74, 9.796, 6.688], [0.197, 4.085, 3.799], [10.702, 3.021, 6.3], [7.987, 7.072, 6.407], [7.037, 3.98, 6.517], [5.494, 4.114, 9.397], [3.589, 8.715, 3.122], [2.782, 11.019, 3.629], [1.697, 5.286, 0.308], [9.185, 7.927, 3.786], [7.947, 7.557, 1.673], [5.358, 5.648, 4.752], [10.052, 0.364, 9.277], [5.435, 10.806, 4.348], [2.04, 9.772, 1.282], [8.116, 10.525, 1.25], [10.792, 9.8, 0.081], [10.679, 7.5, 6.501], [7.826, 5.803, 3.438], [10.603, 1.068, 3.078], [2.972, 8.084, 7.536], [5.837, 1.949, 7.698], [8.39, 9.549, 10.005], [8.468, 1.831, 7.414], [1.997, 3.095, 9.416], [10.175, 3.558, 9.21], [6.594, 10.45, 7.161], [1.695, 2.107, 4.776], [0.725, 5.527, 8.359], [1.214, 7.708, 10.969], [2.91, 2.92, 7.08], [4.477, 1.507, 2.043], [10.44, 5.85, 10.565], [6.952, 1.246, 2.742], [5.591, 6.858, 1.522], [1.851, 9.94, 9.748], [4.637, 7.042, 9.11], [6.657, 7.973, 3.857], [3.288, 4.235, 4.947], [4.265, 5.365, 6.984], [4.231, 4.856, 0.301]], "P": [[4.414, 8.131, 8.046], [6.709, 7.385, 0.632], [7.922, 7.296, 3.252], [4.01, 5.487, 5.517]], "Si": [[10.252, 3.836, 5.008], [3.926, 0.13, 4.79], [2.955, 4.969, 1.297], [10.575, 9.025, 7.134], [5.104, 3.574, 10.831], [9.454, 6.434, 6.645], [7.093, 2.335, 6.801], [2.98, 2.707, 5.491], [7.324, 10.153, 11.079], [9.932, 10.01, 9.799], [3.22, 2.041, 1.154], [0.455, 6.397, 0.412], [2.396, 1.998, 8.351], [10.509, 5.132, 9.093], [1.248, 9.332, 11.082], [2.276, 9.654, 2.884], [5.904, 2.298, 2.112], [6.823, 0.525, 4.194]], "Zr": [[4.62, 7.14, 3.293], [10.347, 1.967, 8.053], [0.907, 2.245, 2.986], [5.508, 0.212, 8.572], [7.107, 4.162, 4.457], [7.354, 9.142, 5.979], [2.34, 10.228, 7.812]]}}, "run_times": ["melt and quench on the learned potential PET-MAD-S 1.6 (with VASP's single points, to correct its pressure), 6 runs (96 to 104 atoms): 6,721 to 7,790 s each on 4 vCPUs (AMD EPYC).", "r²SCAN+rVV10 relaxation in VASP, 6 runs (96 to 104 atoms): 490 to 1,505 s each on 16 vCPUs (AMD EPYC).", "r²SCAN response to a field in VASP, 4 runs (96 to 104 atoms): 2,109 to 3,065 s each on 16 vCPUs (AMD EPYC).", "r²SCAN+rVV10 force constants in VASP, 4 runs (96 to 104 atoms): 562 to 1,322 s each on 16 vCPUs (AMD EPYC).", "r²SCAN+rVV10 elastic constants in VASP, 6 runs (96 to 104 atoms): 1,352 to 2,151 s each on 16 vCPUs (AMD EPYC).", "HSE06 levels in VASP, 4 runs (96 to 104 atoms): 199 to 339 s each on 16 vCPUs (AMD EPYC, Intel Xeon).", "r²SCAN optical spectrum in VASP, 4 runs (96 to 104 atoms): 522 to 1,302 s each on 16 vCPUs (AMD EPYC, Intel Xeon).", "r²SCAN response to a field in VASP (again, by damped steps, as the Born charges had missed their sum rule) (99 atoms): 3,858 s on 16 vCPUs (AMD EPYC)."]}